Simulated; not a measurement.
{"formula": "TlPuF4", "space_group": "P4/mmm", "property": "orbital make-up of the electronic states", "method": {"name": "r²SCAN+U (U = 1 eV on Pu), with Löwdin's projections of the states", "program": "dft", "known_error": "We haven't tested it with a U on an f shell, and without a U another choice of orbitals often changes a share by 10 to 60% of itself, and typically moves a centre by 0.1 eV, or by 0.3 for an early metal's d and 0.7 for a metal's p."}, "notes": ["The DFT code projects the states on free atoms' orbitals, made orthogonal by Löwdin's method, and our own script averages over energy, so counts and shares are approximate.", "A shell's centre is the mean energy of the middle 80% of its filled states, over all its element's atoms, and its marks are the means around their 10% and 90% points. Its count includes its share of the bonds, so a formally empty shell has one too.", "What a shell has below the lowest energy that is counted, as in the 2s bands of N, O and F, is left out, so its count can be short.", "Energies are from the valence-band top, and states are counted down to −12 eV, or −17 for Tl 6s. A shell may have gaps between its marks, so its centre is a mean and needn't be a level. Weight in a distant band can pull a mark far out, and the centre too.", "The U lowers the filled states of the shell that it acts on and raises the empty ones, so these figures depend on its size.", "In reality the 5f states of Pu are much changed by spin–orbit coupling and by correlation, which are left out, so their figures are only a rough guide.", "The shares of the highest filled and the lowest empty state are means over any states that are degenerate with them. Those within 0.3 eV can differ, since a flatter band nearby can outweigh that state.", "The rest of the states lies in shells that aren't named, such as most elements' outer s, or in no orbital, as between the atoms. Most metals' empty p shells aren't projected on, so their neighbours' counts and shares take in part of that weight.", "The d shell of Pu is wide enough to take in part of the neighbours' states, so its weight in the filled states can be too high.", "These states are calculated without spin–orbit coupling, which would split Tl 6p.", "The remaining notes are on the crystal's structure and ground state.", "With spin–orbit coupling a gap in r²SCAN+U is usually too narrow, so it needn't be nearer the real one than the gap without.", "r²SCAN+U can choose the wrong magnetic order, or give one to a crystal that really has none."], "caution": "The crystal's structure or ground state is in some doubt; see the notes after the results.", "values": {"filled_shells": {"Tl 6s": {"electrons_per_atom": 1.8, "centre_eV": -4.21, "lower_mark_eV": -6.9, "upper_mark_eV": -2.7}, "Tl 6p": {"electrons_per_atom": 0.4, "centre_eV": -5.54, "lower_mark_eV": -6.6, "upper_mark_eV": -3.9}, "Pu 6d": {"electrons_per_atom": 0.9, "centre_eV": -6.0, "lower_mark_eV": -6.8, "upper_mark_eV": -5.0}, "Pu 5f": {"electrons_per_atom": 5.2, "centre_eV": -0.57, "lower_mark_eV": -2.6, "upper_mark_eV": 0.0}, "F 2p": {"electrons_per_atom": 5.5, "centre_eV": -5.21, "lower_mark_eV": -6.3, "upper_mark_eV": -4.2}}, "shares_within_0.3_eV_of_the_valence_band_top_percent": {"Pu 5f": 95, "F 2p": 4, "the rest": 1}, "shares_within_0.3_eV_of_the_conduction_band_bottom_percent": {"Pu 5f": 46, "Tl 6p": 39, "Pu 6d": 5, "F 2p": 4, "the rest": 5}, "shares_of_the_highest_filled_state_percent": {"Pu 5f": 95, "F 2p": 4, "the rest": 1}, "shares_of_the_lowest_empty_state_percent": {"Tl 6p": 71, "Pu 6d": 13, "F 2p": 6, "the rest": 9}}, "structure": {"cell": {"a": 4.024, "c": 6.603}, "sites": [["Tl", "1a", 0, 0, 0], ["Pu", "1d", 0.5, 0.5, 0.5], ["F", "4i", 0, 0.5, 0.301]], "relaxed_in": "r²SCAN+U (U = 1 eV on Pu)", "starting_structure": "a calculated one, made by putting other elements into a structure from the Materials Project or the Crystallography Open Database and relaxing it with the learned potential PET-OMat"}, "ground_state": {"method": "r²SCAN+U", "program": "dft", "energy_above_hull_meV_per_atom": 32, "magnetic_order": "antiferromagnetic"}, "notes_on_the_results": {"notes": ["The remaining notes are on the crystal's structure and ground state.", "The ground state's moments on plutonium are the spins alone, without the orbital moments that spin–orbit coupling brings. The real moments on plutonium, and their order, may be quite different, or they may vanish.", "An order of the f orbitals strains the crystal by up to 1.3% and shifts atoms by up to 0.05 Å, which is averaged out in the structure that is given.", "The electrons with a U may settle in several states, and this is the lowest that a search found in this cell. An order of f orbitals can distort a crystal far more here than it really does."]}, "run_times": {"this_property": ["r²SCAN+U single point with density of states (12 atoms, 100 k-points, 900-point k-mesh for the density of states, spin-polarised): 56 s on 16 vCPUs (AMD EPYC)."]}}